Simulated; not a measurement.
{"formula": "MgVCo2", "space_group": "P4/mmm", "property": "Bader charges", "method": {"name": "r²SCAN, with Bader's analysis of the density", "program": "our DFT code", "known_error": "In our tests on over 100 crystals, our DFT code's and VASP's mean charges of an element differed by 0.01 e in the median, and by about 0.3 e at most, in perchlorates, where our DFT code's match a calculation with all the electrons."}, "notes": ["A Bader charge is not an oxidation state: in a salt it's usually smaller, and in an alloy it also counts how the atoms share the space.", "Our own script averages the atoms' charges, and gives any maximum of the density on a bond between two like atoms of a non-metal or metalloid to those atoms.", "Electrons between the atoms, as in an electride, count as an atom's unless the density has a maximum there.", "The remaining notes are on the crystal's structure and ground state.", "r²SCAN puts the magnetic metals Cr, Fe and Co too low in energy beside many of their compounds, so one that has been made can seem unstable, most of all where that element is among its competing phases.", "r²SCAN can give a metal moments that are too large, or that the real one lacks, and can choose the wrong order."], "structure": {"cell": {"a": 2.897, "c": 6.204}, "sites": [["Mg", "1a", 0, 0, 0], ["V", "1b", 0, 0, 0.5], ["Co", "2h", 0.5, 0.5, 0.2896]], "relaxed_in": "r²SCAN", "starting_structure": "a calculated one from the Alexandria database"}, "values": {"mean_charges_e": {"Mg": 1.55, "V": 0.96, "Co": -1.26}, "mean_basin_volumes_Å3": {"Mg": 5.6, "V": 9.9, "Co": 18.3}}, "ground_state": {"method": "r²SCAN", "program": "our DFT code", "energy_above_hull_meV_per_atom": 34, "magnetic_order": "antiferromagnetic"}, "run_times": {"this_property": ["Our DFT code, r²SCAN single point with Bader charges (8 atoms, 2,048 k-points, spin-polarised): 22 s on 16 vCPUs (Intel Xeon)."]}}